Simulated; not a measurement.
{"formula": "Ba4AgGa5Se12", "space_group": "P-4", "property": "orbital make-up of the electronic states", "method": {"name": "r²SCAN+rVV10, with Löwdin's projections of the states", "program": "our DFT code", "known_error": "In our tests on 61 crystals, our DFT code and VASP agreed within 0.05 eV on a centre and 1 point on a share nine times in ten, but another choice of orbitals often changes a share by 10 to 60% of itself, and typically moves a centre by 0.1 eV, or by 0.3 for an early metal's d and 0.7 for a metal's p."}, "notes": ["Our DFT code projects the states on free atoms' orbitals, made orthogonal by Löwdin's method, and our own script averages over energy, so counts and shares are approximate.", "A shell's centre is the mean energy of the middle 80% of its filled states, over all its element's atoms, and its marks are the means around their 10% and 90% points. Its count includes its share of the bonds, so a formally empty shell has one too.", "Energies are from the valence-band top, and states are counted down to −12 eV, or −17 for Ba 5p, Ga 4s, Ga 4p and Se 4p. A shell may have gaps between its marks, so its centre is a mean and needn't be a level. Weight in a distant band can pull a mark far out, and the centre too.", "The shares of the highest filled and the lowest empty state are means over any states that are degenerate with them. Those within 0.3 eV can differ, since a flatter band nearby can outweigh that state.", "The rest of the states lies in shells that aren't named, such as most elements' outer s, or in no orbital, as between the atoms. Most metals' empty p shells aren't projected on, so their neighbours' counts and shares take in part of that weight.", "The empty d shell of Ba is projected on for the shares, and not for the counts.", "The d shell of Ba is wide enough to take in part of the neighbours' states, so its weight in the filled states can be too high.", "These states are calculated without spin–orbit coupling, which would split Ba 5p and Se 4p.", "The remaining notes are on the crystal's structure and ground state.", "r²SCAN+rVV10 puts Cu's and Ag's filled d levels too high, so such a compound's gap is typically 0.6 to 1.1 eV too narrow, and can close."], "structure": {"cell": {"a": 13.665, "c": 6.56}, "sites": [["Ag", "2g", 0, 0.5, 0.2032], ["Ba", "4h", 0.0242, 0.2872, 0.4651], ["Ba", "4h", 0.2129, 0.4746, 0.9516], ["Ga", "1a", 0, 0, 0], ["Ga", "1d", 0.5, 0.5, 0.5], ["Ga", "4h", 0.1395, 0.7574, 0.9484], ["Ga", "4h", 0.2574, 0.6382, 0.4458], ["Se", "4h", 0.0014, 0.6502, 0.9573], ["Se", "4h", 0.0838, 0.8966, 0.7592], ["Se", "4h", 0.1436, 0.5065, 0.4702], ["Se", "4h", 0.1949, 0.7866, 0.2904], ["Se", "4h", 0.2878, 0.6943, 0.7892], ["Se", "4h", 0.3966, 0.5823, 0.258]], "relaxed_in": "r²SCAN+rVV10", "starting_structure": "a calculated one from the Materials Project"}, "values": {"filled_shells": {"Ag 4d": {"electrons_per_atom": 9.8, "centre_eV": -3.82, "lower_mark_eV": -4.3, "upper_mark_eV": -1.7}, "Ba 5p": {"electrons_per_atom": 6.0, "centre_eV": -12.67, "lower_mark_eV": -13.2, "upper_mark_eV": -11.8}, "Ga 4s": {"electrons_per_atom": 1.0, "centre_eV": -7.29, "lower_mark_eV": -13.3, "upper_mark_eV": -4.6}, "Ga 4p": {"electrons_per_atom": 1.8, "centre_eV": null, "lower_mark_eV": null, "upper_mark_eV": -1.9}, "Se 4p": {"electrons_per_atom": 4.8, "centre_eV": -2.06, "lower_mark_eV": -4.9, "upper_mark_eV": -0.7}}, "shares_within_0.3_eV_of_the_valence_band_top_percent": {"Se 4p": 85, "Ag 4d": 9, "Ba 5d": 3, "Ga 4p": 1, "the rest": 3}, "shares_within_0.3_eV_of_the_conduction_band_bottom_percent": {"Ga 4s": 35, "Se 4p": 25, "Ba 5d": 16, "Ga 4p": 5, "the rest": 18}, "shares_of_the_highest_filled_state_percent": {"Se 4p": 86, "Ag 4d": 8, "Ba 5d": 3, "the rest": 2}, "shares_of_the_lowest_empty_state_percent": {"Ga 4s": 30, "Se 4p": 22, "Ba 5d": 6, "Ga 4p": 2, "the rest": 39}}, "ground_state": {"method": "r²SCAN+rVV10", "program": "our DFT code", "energy_above_hull_meV_per_atom": 3, "magnetic_order": "none"}, "notes_on_the_results": {"notes": ["Part of Ga 4p lies far down, among the s bands, which pull its lower mark down to −12.9 eV, and can pull its centre too, which comes out at −5.67 eV, so neither is given as a value.", "The highest energy at which Ba 5p holds most of the states is −12.36 eV, with no empty range between that and the next filled states."]}, "run_times": {"this_property": ["Our DFT code, r²SCAN+rVV10 single point with density of states, 2 runs (44 atoms, 36 k-points, 144-point k-mesh for the density of states): 6.6 to 7.6 min each on 16 vCPUs.", "Of these, the runs added for the analysis of the shells (methods run: r²SCAN+rVV10) used 2.0 vCPU-hours.", "Of these, the runs added for the analysis of the band edges (methods run: r²SCAN+rVV10) used 1.8 vCPU-hours.", "A calculation may also rest on runs that weren't added for it."]}}